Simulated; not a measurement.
{"formula": "Ta4AlC3", "space_group": "P6_3/mmc", "property": "relaxed structure and ground state", "method": {"name": "revPBE", "program": "dft", "in_general": "The crystal is relaxed with density functional theory in a plane-wave PAW code, using revPBE, a GGA functional, with spin. DFT starts from a learned potential's guess (PET-MAD or PET-OMat) where that lies near the starting structure, and from the starting structure too where the guess goes far. A few collinear magnetic orders are tried wherever a moment survives, and the relaxation keeps the starting symmetry unless such an order lowers it. All this is at 0 K, for perfectly ordered crystals, without zero-point energy, spin–orbit coupling, a Hubbard U or long-range dispersion forces.", "caveats": ["Two forms have this group. This is α, of the Ti₄AlN₃ type, and β is calculated apart."]}, "values": {"volume_Å3_per_atom": 13.05, "density_g_per_cm3": 12.51, "formation_energy_eV_per_atom": -0.563, "band_gap_eV": 0.0, "magnetic_order": "none"}, "structure": {"cell": {"a": 3.148, "c": 24.337}, "sites": [["Ta", "4e", 0, 0, 0.1571], ["Ta", "4f", "1/3", "2/3", 0.0552], ["Al", "2c", "1/3", "2/3", 0.25], ["C", "2a", 0, 0, 0], ["C", "4f", "1/3", "2/3", 0.6079]], "relaxed_in": "revPBE", "starting_structure": "a measured one from the Crystallography Open Database", "before_relaxation": {"space_group": "P6_3/mmc", "cell": {"a": 3.112, "c": 24.111}, "sites": [["Ta", "4e", 0, 0, 0.158], ["Ta", "4f", "1/3", "2/3", 0.0548], ["Al", "2c", "1/3", "2/3", 0.25], ["C", "2a", 0, 0, 0], ["C", "4f", "1/3", "2/3", 0.6079]]}}, "measured": ["Measured at an unlisted temperature: a = 3.112 Å and c = 24.111 Å (Etzkorn et al., Inorganic Chemistry, 2007; COD 4307746). The relaxed volume is 3.3% larger. In the measured cell, the relaxed fractional coordinates put every atom within 0.03 Å of its measured place."], "notes_on_the_results": {"notes": ["Relaxed Ta₄AlC₃: space group P6_3/mmc, 16 atoms in the primitive cell, 13.05 Å³ per atom, 12.51 g/cm³", "Neighbours: Ta1 has 3 C at 2.18 Å, 3 Al at 2.90 Å and 9 Ta (3 at 3.08 and 6 at 3.15 Å). Ta2 has 6 C (3 at 2.22 and 3 at 2.26 Å) and 12 Ta (3 at 3.08, 6 at 3.15 and 3 at 3.24 Å) [TaC₆ octahedron]. Al has 6 Ta at 2.90 Å and 6 Al at 3.15 Å [anticuboctahedron]. C1 has 6 Ta at 2.26 Å. C2 has 6 Ta (3 at 2.18 and 3 at 2.22 Å).", "Formation energy: −0.563 eV per atom, from bcc Ta (space group Im-3m), fcc Al (space group Fm-3m) and graphite (space group P6_3/mmc).", "Magnetism: no moments. No lower state came from starting with parallel spins.", "Band gap (revPBE): none, so it is a metal. The density of states at the Fermi level, averaged over about 0.1 eV, is 0.36 per eV per atom."]}, "run_times": {"this_calculation": ["revPBE single point, 5 runs (16 atoms): from 5 s (242 k-points, light settings) to 18 s (242 k-points, spin-polarised, light settings) on 4 vCPUs, summing to 56 s.", "revPBE relaxation (16 atoms, 288 k-points, 6 steps): 10 s on 16 vCPUs (AMD EPYC).", "revPBE single point with band energies (16 atoms, 294 k-points, bands at 116 k-points): 7 s on 16 vCPUs (AMD EPYC).", "Together these used 8.3 vCPU-minutes."]}}